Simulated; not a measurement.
{"material": "amorphous SiO₂/largely crystalline HfO₂ with an oxide layer of Ti", "family": "dipole layers between amorphous silica and largely crystalline hafnia", "design": {"dopant": "Ti", "codopant": null, "share": 50}, "added_cations_1e14_per_cm2": {"Ti": 7.26}, "method": "Learned potentials made this structure. NEP89 quenched the two films, and PET-MAD relaxed them, and then, with every mass set to 25 u, melted the middle of the stack at 5000 K, held it at 3200 K for 4.5 ps, cooled it to 1400 K in 9 ps and then to 100 K, and relaxed it. r²SCAN at 500 eV (PAW, Γ point, dipole correction) then relaxed it for up to 12 steps, towards 0.12 eV/Å. Atoms tagged 0 stayed where the potentials put them, and those tagged 2 moved as one body. The undoped stacks' and crystalline oxides' values were calculated beforehand in the DFT code, with the same PAW files. A threshold shift is the vacuum step of a blank, which is the same stack with a layer of HfO₂, less this stack's.", "check_against_measurements": "This method missed its check: for six elements, differences between mean shifts were 0.32 V off, where 0.25 was allowed and predicting no change gives 0.44. That supports a large change's direction, and not its size. The other quantities are unchecked. Measured with Ti alone, in other stacks: about +0.25 V for 1 nm of its oxide (Maeng et al., Applied Physics Letters 96, 082905, 2010).", "limits": "There is no silicon channel, gate metal or fixed charge, and the layer was put at the interface by hand. The potentials have no explicit long-range electrostatics. PET-MAD's energies favour large dipoles more than r²SCAN's do, so it probably exaggerates differences between layers. The slab's free faces can set its gap. The melt's height is fixed by an assumed volume for each oxide, which the added thickness mostly repeats.", "note": "This is one small glass. Its step scatters from glass to glass by 0.6 to 1.2 V, depending on the layer, so only the mean of many is a prediction. A state's shares are as the DFT code divides it among the atoms, and another division would give other shares.", "zero_of_the_shifts": "The blank only adds HfO₂ to HfO₂, which should shift nothing, yet its vacuum step lies 0.26 ± 0.05 V from that of the stack with no layer, for an unknown cause. So the zero of these shifts is unsure by about that much, and those from the blank were mostly more negative than the measured ones. This layer's mean shift is negative from the blank and positive from the stack with no layer, so the calculation doesn't show which way it moves a threshold.", "threshold_shift_of_all_cells_V": {"mean": -0.029, "standard_error": 0.062, "cells": 127, "mean_from_the_stack_with_no_layer": 0.234}, "r2SCAN": {"vacuum_step_hafnia_less_silica_eV": -1.348, "slab_gap_eV": 2.837, "highest_filled_state_shares": {"Si": 0.0, "O": 0.94, "Hf": 0.02, "Ti": 0.04}, "lowest_empty_state_shares": {"Si": 0.01, "O": 0.22, "Hf": 0.02, "Ti": 0.75}, "threshold_shift_V": 0.188, "largest_force_left_eV_per_angstrom": 0.085, "dopants": {"Ti": {"effective_coordination_number": 4.42, "oxygen_bond_angstrom": 1.878, "share_of_its_oxygens_on_Si": 0.23, "share_of_its_oxygens_on_Hf": 0.54}}, "Si_O_Si_bridges": 44, "oxygens_on_one_Si": 8, "O_O_bonds": 0}, "structure_from_the_learned_potentials": {"cell_angstrom": [10.5, 10.5, 29.0], "elements": "Si Si O O Si O Si O Si Si O O O O O O Si O O Si O O Si O O O O O Si O O O O Si O O Si Si O O Si O Si Si O O Si Si O O O O O O Si O O O O O O O Si O O Si O Si Si O O Si O O O O O O Hf O Hf O O O Hf O O O O O O O Hf O O Hf O O O Hf O Hf Hf Hf Hf O Hf O Hf Hf O Hf O O O O O Hf O O Hf Hf O O Hf Hf O O O O O O O O O Hf Hf O O O Hf O Hf Hf Ti O O O O Ti O O O Ti O O O Ti O Ti Ti O O O Ti O O Ti", "tags": "010100001110000111011110010011111110011000011100010101100011100111101110222111122111211111221222111121221221211221212112212121111211122211211112111111111111111111111111", "positions_angstrom": [[4.026, 0.804, 6.009], [9.093, 4.153, 10.592], [7.85, 9.579, 5.163], [6.868, 7.354, 9.817], [6.425, 9.243, 5.92], [7.815, 1.216, 8.376], [9.622, 6.257, 5.838], [5.628, 2.714, 8.656], [3.659, 8.691, 9.357], [2.822, 2.339, 10.725], [1.001, 3.978, 14.061], [0.784, 2.546, 5.318], [5.471, 4.987, 5.369], [0.204, 5.222, 5.137], [9.85, 6.064, 7.456], [4.602, 7.68, 8.419], [6.933, 2.078, 9.438], [2.317, 9.559, 8.947], [6.724, 6.075, 7.43], [5.871, 6.661, 8.738], [10.172, 4.33, 9.413], [3.588, 3.606, 10.082], [0.534, 3.05, 12.825], [9.876, 7.841, 5.491], [8.093, 5.905, 5.328], [4.749, 9.658, 10.051], [2.8, 4.302, 5.257], [1.184, 4.244, 7.33], [7.614, 6.907, 11.196], [6.383, 1.116, 10.62], [1.47, 6.18, 9.174], [2.008, 1.677, 9.476], [8.731, 8.608, 16.592], [4.672, 4.003, 8.958], [5.39, 5.322, 9.531], [3.598, 0.368, 7.542], [8.024, 10.09, 8.286], [1.512, 7.085, 10.525], [4.109, 7.376, 12.55], [4.524, 2.376, 5.853], [1.084, 0.961, 5.621], [5.212, 10.276, 5.536], [9.383, 9.387, 5.732], [9.53, 9.037, 10.847], [9.811, 3.63, 11.938], [3.876, 1.278, 11.344], [1.238, 4.073, 5.718], [2.177, 0.593, 8.331], [4.113, 4.438, 7.51], [7.442, 0.714, 15.865], [6.049, 7.687, 5.522], [2.965, 7.74, 10.435], [2.629, 0.649, 5.14], [8.518, 9.559, 9.703], [9.625, 0.361, 13.149], [6.734, 9.429, 7.522], [9.28, 9.691, 7.338], [1.032, 0.646, 7.209], [7.893, 3.18, 10.111], [1.793, 2.831, 11.835], [0.282, 8.129, 10.398], [10.432, 10.447, 5.039], [4.257, 4.004, 5.952], [10.034, 10.323, 11.672], [8.447, 5.577, 10.935], [1.091, 4.869, 15.428], [1.548, 6.238, 11.919], [0.467, 5.274, 8.35], [5.124, 0.255, 11.158], [8.584, 8.083, 11.733], [10.284, 5.848, 15.361], [6.55, 6.152, 5.835], [5.422, 9.825, 23.149], [7.888, 8.406, 21.806], [2.872, 9.948, 23.262], [3.374, 7.845, 16.936], [6.919, 1.6, 18.217], [0.164, 1.182, 21.228], [2.561, 3.415, 17.901], [10.395, 9.976, 23.305], [9.724, 1.402, 22.952], [6.595, 6.767, 12.436], [0.042, 8.148, 21.193], [8.033, 0.713, 13.182], [9.491, 4.739, 22.819], [7.633, 6.276, 15.601], [9.933, 0.498, 17.293], [9.286, 5.855, 18.29], [5.343, 4.996, 21.155], [10.393, 4.874, 21.049], [2.983, 6.606, 23.19], [7.912, 4.554, 21.635], [5.07, 1.14, 18.976], [0.487, 3.065, 23.098], [8.357, 6.431, 23.28], [6.643, 10.01, 21.579], [3.624, 5.129, 17.822], [1.36, 6.83, 19.547], [5.392, 8.387, 21.108], [2.615, 8.308, 18.769], [5.452, 1.349, 21.343], [5.662, 8.182, 19.018], [4.127, 8.288, 22.7], [1.817, 3.061, 21.573], [7.933, 10.331, 17.85], [2.64, 8.315, 21.286], [1.528, 10.011, 21.656], [0.951, 4.192, 16.891], [4.179, 1.102, 22.953], [0.503, 1.221, 18.947], [4.085, 7.016, 19.415], [9.549, 8.081, 22.857], [0.297, 6.491, 23.161], [9.042, 9.336, 19.193], [2.717, 4.853, 21.345], [6.577, 10.112, 19.572], [5.704, 1.792, 23.961], [5.239, 5.106, 19.109], [1.393, 9.946, 19.587], [8.574, 3.011, 23.661], [6.853, 6.38, 21.762], [8.758, 4.278, 19.542], [7.962, 0.921, 22.231], [4.356, 3.071, 19.144], [4.246, 4.989, 22.854], [4.402, 5.904, 16.143], [0.768, 8.26, 17.549], [4.109, 9.766, 18.94], [1.47, 2.962, 19.576], [3.403, 3.066, 23.023], [8.369, 3.645, 16.276], [4.483, 10.179, 15.119], [6.382, 9.097, 17.303], [5.475, 6.818, 23.136], [2.657, 1.197, 21.431], [1.61, 6.515, 21.592], [6.657, 2.588, 16.41], [4.768, 1.441, 16.992], [5.935, 4.344, 23.64], [9.979, 9.758, 14.255], [0.048, 9.535, 16.094], [6.912, 6.677, 19.79], [10.067, 7.671, 19.0], [6.764, 2.859, 22.721], [6.609, 0.395, 14.233], [2.033, 10.094, 15.838], [2.062, 1.451, 17.612], [2.449, 5.758, 15.267], [6.964, 8.939, 14.425], [2.783, 6.401, 13.279], [3.349, 1.732, 14.105], [2.264, 7.999, 14.127], [5.78, 6.591, 17.484], [3.327, 8.787, 15.351], [0.021, 1.665, 13.468], [5.452, 4.204, 15.833], [5.936, 2.162, 14.424], [4.285, 3.271, 14.415], [5.027, 7.479, 14.946], [8.908, 5.336, 16.407], [7.04, 7.953, 15.959], [3.922, 4.786, 13.511], [6.967, 4.164, 18.729], [9.402, 2.527, 19.197], [3.259, 1.112, 15.842], [3.171, 3.123, 15.959], [5.559, 9.968, 12.531], [5.62, 8.067, 13.182]]}, "structure_after_r2SCAN": {"cell_angstrom": [10.5, 10.5, 29.0], "elements": "Si Si O O Si O Si O Si Si O O O O O O Si O O Si O O Si O O O O O Si O O O O Si O O Si Si O O Si O Si Si O O Si Si O O O O O O Si O O O O O O O Si O O Si O Si Si O O Si O O O O O O Hf O Hf O O O Hf O O O O O O O Hf O O Hf O O O Hf O Hf Hf Hf Hf O Hf O Hf Hf O Hf O O O O O Hf O O Hf Hf O O Hf Hf O O O O O O O O O Hf Hf O O O Hf O Hf Hf Ti O O O O Ti O O O Ti O O O Ti O Ti Ti O O O Ti O O Ti", "tags": "010100001110000111011110010011111110011000011100010101100011100111101110222111122111211111221222111121221221211221212112212121111211122211211112111111111111111111111111", "positions_angstrom": [[4.026, 0.804, 6.009], [9.033, 4.164, 10.609], [7.85, 9.579, 5.163], [6.871, 7.327, 9.829], [6.425, 9.243, 5.92], [7.815, 1.216, 8.376], [9.622, 6.257, 5.838], [5.628, 2.714, 8.656], [3.655, 8.682, 9.377], [2.771, 2.354, 10.727], [0.803, 4.005, 14.046], [0.784, 2.546, 5.318], [5.471, 4.987, 5.369], [0.204, 5.222, 5.137], [9.85, 6.064, 7.456], [4.604, 7.673, 8.445], [6.92, 2.068, 9.434], [2.327, 9.558, 8.944], [6.724, 6.075, 7.43], [5.872, 6.646, 8.748], [10.136, 4.419, 9.46], [3.54, 3.606, 10.055], [0.454, 3.01, 12.822], [9.876, 7.841, 5.491], [8.093, 5.905, 5.328], [4.732, 9.649, 10.093], [2.8, 4.302, 5.257], [1.184, 4.244, 7.33], [7.543, 6.904, 11.252], [6.362, 1.115, 10.629], [1.466, 6.219, 9.142], [1.968, 1.663, 9.486], [8.368, 8.645, 16.659], [4.661, 3.994, 8.959], [5.384, 5.308, 9.538], [3.598, 0.368, 7.542], [8.024, 10.09, 8.286], [1.478, 7.112, 10.502], [3.931, 7.351, 12.637], [4.524, 2.376, 5.853], [1.084, 0.961, 5.621], [5.212, 10.276, 5.536], [9.383, 9.387, 5.732], [9.484, 9.029, 10.869], [9.734, 3.532, 11.91], [3.84, 1.31, 11.346], [1.238, 4.073, 5.718], [2.177, 0.593, 8.331], [4.113, 4.438, 7.51], [7.137, 0.719, 15.999], [6.049, 7.687, 5.522], [2.947, 7.74, 10.458], [2.629, 0.649, 5.14], [8.489, 9.554, 9.713], [9.509, 0.364, 13.22], [6.734, 9.429, 7.522], [9.28, 9.691, 7.338], [1.032, 0.646, 7.209], [7.866, 3.193, 10.065], [1.746, 2.844, 11.851], [0.274, 8.191, 10.384], [10.432, 10.447, 5.039], [4.257, 4.004, 5.952], [9.905, 10.309, 11.749], [8.317, 5.52, 11.081], [0.779, 4.868, 15.436], [1.43, 6.24, 11.88], [0.467, 5.274, 8.35], [5.082, 0.283, 11.171], [8.581, 8.034, 11.748], [9.946, 5.81, 15.348], [6.55, 6.152, 5.835], [4.967, 9.784, 23.265], [7.433, 8.365, 21.922], [2.418, 9.908, 23.378], [3.03, 7.812, 17.024], [6.517, 1.561, 18.354], [-0.278, 1.164, 21.344], [2.15, 3.381, 17.967], [9.941, 9.935, 23.421], [9.269, 1.361, 23.068], [6.464, 6.903, 12.46], [-0.427, 8.083, 21.303], [7.927, 0.791, 13.3], [9.036, 4.698, 22.935], [7.292, 6.263, 15.773], [9.55, 0.483, 17.446], [8.914, 5.814, 18.371], [4.893, 4.946, 21.266], [9.935, 4.86, 21.161], [2.529, 6.565, 23.306], [7.457, 4.513, 21.751], [4.654, 1.082, 19.07], [0.033, 3.024, 23.214], [7.902, 6.391, 23.396], [6.189, 9.969, 21.695], [3.223, 5.084, 17.882], [0.946, 6.81, 19.661], [4.941, 8.34, 21.22], [2.214, 8.263, 18.858], [4.997, 1.309, 21.459], [5.262, 8.122, 19.129], [3.672, 8.247, 22.816], [1.362, 3.02, 21.689], [7.54, 10.302, 17.976], [2.185, 8.274, 21.402], [1.074, 9.971, 21.772], [0.593, 4.158, 16.882], [3.724, 1.061, 23.069], [0.114, 1.211, 19.073], [3.67, 6.97, 19.509], [9.094, 8.04, 22.973], [-0.158, 6.451, 23.277], [8.614, 9.266, 19.304], [2.263, 4.812, 21.461], [6.156, 10.065, 19.683], [5.25, 1.751, 24.076], [4.795, 5.04, 19.212], [0.95, 9.904, 19.708], [8.12, 2.971, 23.777], [6.398, 6.339, 21.878], [8.318, 4.272, 19.648], [7.508, 0.881, 22.347], [3.934, 3.017, 19.223], [3.792, 4.948, 22.97], [4.074, 5.906, 16.251], [0.377, 8.239, 17.661], [3.698, 9.71, 19.039], [1.072, 2.957, 19.676], [2.948, 3.025, 23.139], [8.017, 3.628, 16.398], [4.138, 10.144, 15.183], [6.012, 9.042, 17.41], [5.021, 6.777, 23.252], [2.202, 1.156, 21.547], [1.156, 6.475, 21.707], [6.319, 2.583, 16.562], [4.41, 1.363, 17.082], [5.48, 4.304, 23.756], [9.773, 9.766, 14.355], [-0.308, 9.548, 16.238], [6.528, 6.637, 19.914], [9.666, 7.629, 19.111], [6.31, 2.818, 22.837], [6.469, 0.446, 14.294], [1.698, 10.048, 15.94], [1.674, 1.403, 17.74], [2.145, 5.75, 15.337], [6.685, 8.989, 14.524], [2.567, 6.363, 13.317], [3.068, 1.71, 14.163], [2.032, 7.959, 14.135], [5.394, 6.536, 17.633], [3.005, 8.755, 15.426], [-0.024, 1.627, 13.5], [5.09, 4.162, 15.969], [5.672, 2.152, 14.531], [4.004, 3.236, 14.517], [4.773, 7.472, 15.044], [8.612, 5.306, 16.48], [6.691, 7.958, 16.046], [3.679, 4.769, 13.616], [6.534, 4.125, 18.814], [8.993, 2.54, 19.324], [2.934, 1.064, 15.909], [2.842, 3.036, 16.058], [5.438, 10.027, 12.586], [5.401, 8.114, 13.242]]}, "run_times": ["melt and quench of 2 cells with the learned potential PET-MAD, 64 runs (168 atoms): 2,288 to 5,323 s each on 4 vCPUs (AMD EPYC, Intel Xeon).", "r²SCAN relaxation, 128 runs (168 atoms): 71 to 881 s each on 16 vCPUs (AMD EPYC, Intel Xeon).", "HSE06 single point, 4 runs (168 atoms): 429 to 846 s each on 16 vCPUs (AMD EPYC, Intel Xeon)."]}